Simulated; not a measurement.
{"property": "how strain changes a hop's barrier", "host": "β-Si3N4", "formula": "Si3N4", "defect": "an interstitial Sn", "symbol": "Sn_i", "method": "Plane-wave PAW DFT, in a supercell of 168 sites with one k-point away from Γ, Gaussian smearing of 0.01 eV and no symmetry, at 0 K and without vibrations, dispersion or spin–orbit coupling. The starts are the lowest form and the highest saddle of the lowest path for long-range travel that a search with elastic bands had found in r²SCAN, without strain and with an older build. r²SCAN relaxed the atoms to 0.005 eV/Å without strain, and to 0.01 at each strain of the series. The saddle, to twice those forces, came from a minimum-mode search that tested its curvature and order once but not its ends, and was mostly followed by relaxations across that mode and our own Newton steps along it. HSE06 and PBEsol each moved the atoms again, without strain. Each method has its own lattice and elastic constants, and its cutoff's middle is 570 eV in r²SCAN, 510 eV in HSE06 and 510 eV in PBEsol. Each relaxed cell was searched for lower electronic states. A strained one starts from the unstrained structure and magnetic order, so another form may come lower under strain. Dipoles come from the stress less the perfect supercell's, averaged over the defect's own symmetry. Charged formation energies have Kumagai and Oba's correction, with r²SCAN's static permittivity and its slope in the strain. Their dipoles take the band edge's own slope, in place of the program's estimated offset. A barrier is a plain difference of energies.", "known_error": "This kind missed its check against measurements. The main methods missed five measured migration volumes, all small, by 93% of their mean size on average. Only one was in a host with a gap, germanium, where r²SCAN has the right sign but over twice the size. No saddle's anisotropy was checked. A migration volume can depend on the supercell's size, mostly in oxides and Ge. In r²SCAN a larger supercell changed 13 of 77 migration volumes by over 10% and 0.5 Å³, with a median of 19% among those. Ten of them were among the 32 in oxides, and two among the five in Ge.", "definitions": "Strain and stress are positive in tension. The conventional cell's a lies along x and its b in the plane of x and y, and tensors are listed as xx, yy, zz, yz, xz and xy. The elastic dipole is minus the formation energy's slope in the strain, with the atoms' chemical potentials fixed. The relaxation volume is that energy's slope in the pressure, where 1 Å³ is 6.24 meV/GPa. It's the crystal's change of volume at a fixed number of sites. An atom's listed neighbours are only its nearest, and may leave out bonds that are over about a tenth longer. A charged defect's values depend on where its electrons go, and have the Fermi level tied to the valence band's top unless they name the conduction band. Where a strain splits either edge, dipoles and slopes take its mean. The barrier is the saddle's energy over the lowest form's, which needn't lie beside it, and leaves out the defect's formation. The migration dipole is the saddle's less the mean over the lowest form's orientations, and a positive migration volume means that pressure raises the barrier. Under biaxial strain the crystal is a film on the named plane with a free face, and under uniaxial stress a bar along the named direction with free sides, both by linear elasticity.", "notes": ["This charge needn't be the stable one at a given Fermi level.", "Without strain, one such path runs only along one line, or any equivalent one, and the search found none as low that spreads further."], "host_crystal": {"space_group": "P6_3/m", "a_b_c_Å": {"r²SCAN": [7.605, 7.605, 2.906], "HSE06": [7.598, 7.598, 2.903], "PBEsol": [7.624, 7.624, 2.91]}, "volume_per_atom_Å3": {"r²SCAN": 10.4, "HSE06": 10.36, "PBEsol": 10.46}, "bulk_modulus_GPa": {"r²SCAN": 254, "HSE06": 257, "PBEsol": 241}, "elastic_constants_in_r²SCAN_GPa": {"C11": 436, "C12": 197, "C13": 113, "C33": 569, "C44": 109, "C66": 120}, "band_gap_eV": {"r²SCAN": 4.99, "HSE06": 5.78, "PBEsol": 4.18}, "gap_under_pressure_meV_per_GPa": {"r²SCAN": 14.4, "HSE06": 13.8, "PBEsol": 13.3}}, "lowest_form": {"charge": 2, "net_spin_μB": 0, "structure_in_r²SCAN": {"point_group_within_0.1_Å": "-6", "in_words": "One Sn lies between the sites, with 3 N at 2.48 Å, 6 N at 2.76 to 2.77 Å and 3 Si at 2.81 Å.", "nearest_atoms_Å": ["Sn 0.00 0.00 0.00", "N -1.39 -2.05 0.00", "N 2.47 -0.18 0.00", "N -1.08 2.23 0.00", "N 1.35 1.95 1.43", "N 1.01 -2.14 -1.42", "N -2.36 0.19 -1.42", "N 1.01 -2.14 1.43", "N 1.35 1.95 -1.42", "N -2.36 0.19 1.42", "Si -2.54 1.20 0.00", "Si 2.31 1.60 0.00", "Si 0.23 -2.80 0.00"]}, "Bader_charges_and_volumes_in_r²SCAN": "Sn +1.25 e and 17.6 Å³; the perfect host's N -2.41 e and 15.9 Å³; the perfect host's Si +3.22 e and 3.1 Å³", "elastic_dipole_eV": {"r²SCAN": [17.7, 17.7, -1.1, 0.0, 0.0, 0.0], "HSE06": [17.3, 17.3, -1.6, 0.0, 0.0, 0.0], "PBEsol": [15.5, 15.5, -1.2, 0.0, 0.0, 0.0]}, "relaxation_volume_Å3": {"r²SCAN": 7.5, "HSE06": 7.2, "PBEsol": 6.9}, "relaxation_volume_with_the_Fermi_level_at_the_conduction_band_Å3": {"r²SCAN": 12.1, "HSE06": 11.6, "PBEsol": 11.2}}, "saddle": {"charge": 2, "net_spin_μB": 0, "structure_in_r²SCAN": {"point_group_within_0.1_Å": "-3", "in_words": "One Sn lies between the sites, with 6 N at 2.54 Å and 6 Si at 2.89 Å.", "nearest_atoms_Å": ["Sn 0.00 0.00 0.00", "N -1.06 2.19 -0.71", "N 1.05 -2.19 0.71", "N -1.37 -2.01 -0.71", "N -2.43 0.18 0.71", "N 1.37 2.01 0.71", "N 2.43 -0.18 -0.71", "Si 0.24 -2.79 -0.74", "Si -2.29 -1.60 0.74", "Si 2.29 1.60 -0.74", "Si 2.53 -1.19 0.74", "Si -0.24 2.79 0.74", "Si -2.53 1.19 -0.74"]}, "Bader_charges_and_volumes_in_r²SCAN": "Sn +1.25 e and 17.7 Å³", "elastic_dipole_eV": {"r²SCAN": [18.2, 18.2, -1.2, 0.0, 0.0, 0.0], "HSE06": [17.9, 17.9, -1.8, 0.0, 0.0, 0.0], "PBEsol": [16.1, 16.1, -1.4, 0.0, 0.0, 0.0]}, "relaxation_volume_Å3": {"r²SCAN": 7.7, "HSE06": 7.4, "PBEsol": 7.1}, "relaxation_volume_with_the_Fermi_level_at_the_conduction_band_Å3": {"r²SCAN": 12.3, "HSE06": 11.8, "PBEsol": 11.4}}, "hop": {"largest_moves_between_its_ends": "Sn by (0.0, 0.0, -1.4) Å", "barrier_eV": {"r²SCAN": 0.08, "HSE06": 0.09, "PBEsol": 0.09}, "migration_dipole_eV": {"r²SCAN": [0.5, 0.5, -0.1, 0.0, 0.0, 0.0], "HSE06": [0.6, 0.6, -0.2, 0.0, 0.0, 0.0], "PBEsol": [0.5, 0.5, -0.2, 0.0, 0.0, 0.0]}, "migration_volume_Å3": {"r²SCAN": 0.2, "HSE06": 0.2, "PBEsol": 0.2}, "slopes_of_the_barrier": {"meV_per_%_of_biaxial_strain": {"(0 0 1)": {"r²SCAN": -11, "HSE06": -12, "PBEsol": -12}}, "meV_per_%_of_strain_under_uniaxial_stress": {"[1 0 0]": {"r²SCAN": -3, "HSE06": -3, "PBEsol": -3}}}, "classical_rates_with_an_assumed_prefactor_of_1e13_per_s": {"at_400_°C": "A method's barrier is under 3 kT, so such a rate doesn't apply.", "at_1000_°C": "A method's barrier is under 3 kT, so such a rate doesn't apply."}}, "agreement_of_the_methods": "Each of the defect's volumes and slopes has 3 methods. Of the 5 that aren't close to zero, they agree on every sign, and their range is a median 8% of the largest size.", "series_in_r²SCAN": {"hydrostatic_pressure": {"volume_change_%": [-1.5, 0.0, 1.5], "pressure_GPa": [3.93, 0.0, -3.69], "lowest_form": {"mean_distance_from_Sn_to_its_9_nearest_N_Å": [2.658, 2.669, 2.681]}, "saddle": {"mean_distance_from_Sn_to_its_6_nearest_N_Å": [2.527, 2.536, 2.544]}, "barrier_eV": [0.087, 0.082, 0.077]}, "biaxial_strain_on_(0 0 1)": {"strain_%": [-2.0, -1.0, 0.0, 1.0, 2.0], "stress_GPa": [-12.22, -6.0, 0.0, 5.76, 11.26], "volume_change_per_unit_strain": 1.6, "lowest_form": {"mean_distance_from_Sn_to_its_9_nearest_N_Å": [2.634, 2.652, 2.669, 2.687, 2.705]}, "saddle": {"mean_distance_from_Sn_to_its_6_nearest_N_Å": [2.503, 2.519, 2.536, 2.552, 2.57]}, "barrier_eV": [0.107, 0.094, 0.082, 0.071, 0.062]}, "uniaxial_stress_along_[1 0 0]": {"strain_%": [-1.0, 0.0, 1.0], "stress_GPa": [-3.38, 0.0, 3.43], "volume_change_per_unit_strain": 0.46, "lowest_form": {"mean_distance_from_Sn_to_its_9_nearest_N_Å": [2.664, 2.669, 2.674]}, "saddle": {"mean_distance_from_Sn_to_its_6_nearest_N_Å": [2.531, 2.536, 2.541]}, "barrier_eV": [0.086, 0.082, 0.079]}}, "run_times": ["r²SCAN relaxation and search for lower states of the perfect supercell, in the DFT code (168 atoms): 95 s on 8 vCPUs (AMD EPYC).", "r²SCAN relaxation and search for lower states, in the DFT code (169 atoms): 171 s on 8 vCPUs (AMD EPYC).", "r²SCAN relaxations and searches for lower states under strain of the perfect supercell, in the DFT code, 3 runs (168 atoms): 158 to 314 s each on 8 vCPUs (AMD EPYC).", "r²SCAN relaxations and searches for lower states under strain, in the DFT code (169 atoms): 986 s on 8 vCPUs (AMD EPYC).", "r²SCAN saddle search and search for lower states, in the DFT code (169 atoms): 675 s on 8 vCPUs (AMD EPYC).", "r²SCAN saddle searches and searches for lower states under strain, in the DFT code (169 atoms): 1,157 s on 8 vCPUs (AMD EPYC).", "HSE06 relaxation and search for lower states of the perfect supercell, in the DFT code (168 atoms): 25 s on one H200.", "HSE06 relaxation and search for lower states, in the DFT code (169 atoms): 30 s on one H200.", "HSE06 saddle search and search for lower states, in the DFT code (169 atoms): 28 s on one H200.", "PBEsol relaxation and search for lower states of the perfect supercell, in the DFT code (168 atoms): 61 s on 8 vCPUs (AMD EPYC).", "PBEsol relaxation and search for lower states, in the DFT code (169 atoms): 98 s on 8 vCPUs (AMD EPYC).", "PBEsol saddle search and search for lower states, in the DFT code (169 atoms): 82 s on 8 vCPUs (AMD EPYC)."]}